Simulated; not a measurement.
{"formula": "Sn(NH2)2F2", "space_group": "C2/m", "property": "Bader charges", "method": {"name": "r²SCAN+rVV10, with Bader's analysis of the density", "program": "our DFT code", "known_error": "In our tests on over 100 crystals, our DFT code's and VASP's mean charges of an element differed by 0.01 e in the median, and by about 0.3 e at most, in perchlorates, where our DFT code's match a calculation with all the electrons."}, "notes": ["A Bader charge is not an oxidation state: in a salt it's usually smaller, and in an alloy it also counts how the atoms share the space.", "Our own script averages the atoms' charges, and gives any maximum of the density on a bond between two like atoms of a non-metal or metalloid to those atoms.", "The values leave out spin–orbit coupling.", "The remaining notes are on the crystal's structure and ground state.", "The gap in r²SCAN+rVV10 is typically 20 to 30% too narrow, by our tests."], "structure": {"cell": {"a": 10.676, "b": 3.265, "c": 4.974, "beta": 107.35}, "sites": [["Sn", "2a", 0, 0, 0], ["N", "4i", 0.3891, 0, 0.7629], ["H", "4i", 0.294, 0, 0.7696], ["H", "4i", 0.3872, 0, 0.5567], ["F", "4i", 0.1195, 0, 0.7548]], "relaxed_in": "r²SCAN+rVV10", "starting_structure": "a measured one, of the deuterated compound, from the Crystallography Open Database"}, "values": {"mean_charges_e": {"Sn": 2.48, "N": -1.38, "H": 0.46, "F": -0.79}, "mean_basin_volumes_Å3": {"Sn": 10.6, "N": 14.8, "H": 2.9, "F": 15.4}}, "ground_state": {"method": "r²SCAN+rVV10", "program": "our DFT code", "energy_above_hull_meV_per_atom": 0, "magnetic_order": "none"}, "run_times": {"this_property": ["Our DFT code, r²SCAN+rVV10 single point with Bader charges (9 atoms, 450 k-points): 13 s on 4 vCPUs (AMD EPYC)."]}}